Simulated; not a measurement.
{"formula": "Ge2TeSe", "space_group": "Pm", "property": "orbital make-up of the electronic states", "method": {"name": "r²SCAN+rVV10, with Löwdin's projections of the states", "program": "our DFT code", "known_error": "In our tests on 61 crystals, our DFT code and VASP agreed within 0.05 eV on a centre and 1 point on a share nine times in ten, but another choice of orbitals often changes a share by 10 to 60% of itself, and typically moves a centre by 0.1 eV, or by 0.3 for an early metal's d and 0.7 for a metal's p."}, "notes": ["Our DFT code projects the states on free atoms' orbitals, made orthogonal by Löwdin's method, and our own script averages over energy, so counts and shares are approximate.", "A shell's centre is the mean energy of the middle 80% of its filled states, over all its element's atoms, and its marks are the means around their 10% and 90% points. Its count includes its share of the bonds, so a formally empty shell has one too.", "Energies are from the Fermi level, and states are counted down to −17 eV. A shell may have gaps between its marks, so its centre is a mean and needn't be a level. Weight in a distant band can pull a mark far out, and the centre too.", "Densities of states are of both spins, and are converged to about 5%, except beside narrow peaks and in dips. Those at the Fermi level are averaged over about 0.1 eV, so beside a steep edge they take in its tail.", "The rest of the states lies in shells that aren't named, such as most elements' outer s, or in no orbital, as between the atoms.", "These states are calculated without spin–orbit coupling, which would split Se 4p and Te 5p."], "caution": "The crystal's structure or ground state is in some doubt; see the notes after the results.", "structure": {"cell": {"a": 4.276, "b": 4.045, "c": 5.91, "beta": 94.32}, "sites": [["Ge", "1a", 0, 0, 0], ["Ge", "1b", 0.4645, 0.5, 0.4688], ["Te", "1a", 0.9223, 0, 0.5162], ["Se", "1b", 0.3965, 0.5, 0.03]], "relaxed_in": "r²SCAN+rVV10", "starting_structure": "an ordered model of a disordered alloy, made by putting other elements into a structure from the Materials Project or the Crystallography Open Database and relaxing it with the learned potential PET-OMat"}, "values": {"filled_shells": {"Ge 4s": {"electrons_per_atom": 1.9, "centre_eV": -7.7, "lower_mark_eV": -11.4, "upper_mark_eV": -1.7}, "Ge 4p": {"electrons_per_atom": 2.1, "centre_eV": null, "lower_mark_eV": null, "upper_mark_eV": -1.6}, "Te 5s": {"electrons_per_atom": 1.8, "centre_eV": -11.86, "lower_mark_eV": -12.9, "upper_mark_eV": -6.7}, "Te 5p": {"electrons_per_atom": 4.1, "centre_eV": -3.57, "lower_mark_eV": -7.8, "upper_mark_eV": -1.1}, "Se 4p": {"electrons_per_atom": 4.3, "centre_eV": -3.9, "lower_mark_eV": -7.7, "upper_mark_eV": -1.8}}, "states_at_the_fermi_level_per_eV_per_atom": 0.003, "mean_states_per_eV_per_atom_in_ranges_from_the_fermi_level": {"−1.5 to 0 eV": 0.28, "−0.3 to 0 eV": 0.007, "0 to 0.3 eV": 0.016, "0 to 1.5 eV": 0.37}, "shares_at_the_fermi_level_percent": {"Ge 4p": 55, "Te 5p": 16, "Ge 4s": 10, "Se 4p": 5, "Te 5s": 1, "the rest": 12}, "states_at_the_fermi_level_per_eV_per_atom_of_its_element": {"Ge 4s": 0.001, "Ge 4p": 0.003, "Te 5s": 0.0, "Te 5p": 0.002, "Se 4p": 0.001}}, "ground_state": {"method": "r²SCAN+rVV10", "program": "our DFT code", "energy_above_hull_meV_per_atom": 58, "magnetic_order": "none"}, "notes_on_the_results": {"notes": ["Part of Ge 4p lies far down, among the s bands, which pull its lower mark down to −11.7 eV, and can pull its centre too, which comes out at −4.37 eV, so neither is given as a value.", "Within 1.5 eV of the Fermi level the density of states, per eV and atom and averaged over about 0.1 eV, is highest (0.78) at +1.25 eV. Unaveraged, it is under 0.002, as in a gap or a very light band, from about −0.13 to +0.13 eV.", "The remaining notes are on the crystal's structure and ground state.", "The ground state's bands, in r²SCAN+rVV10, touch or overlap only slightly, and that functional can close a real gap."]}, "run_times": {"this_property": ["Our DFT code, r²SCAN+rVV10 single point with density of states (4 atoms, 245 k-points, 2,816-point k-mesh for the density of states): 19 s on 16 vCPUs (AMD EPYC)."]}}